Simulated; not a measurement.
{"formula": "Sr2MgPt3Ge4", "space_group": "P-4m2", "property": "Bader charges", "method": {"name": "r²SCAN, with Bader's analysis of the density", "program": "our DFT code", "known_error": "In our tests on over 100 crystals, our DFT code's and VASP's mean charges of an element differed by 0.01 e in the median, and by about 0.3 e at most, in perchlorates, where our DFT code's match a calculation with all the electrons."}, "notes": ["Sites are numbered by element in the order of the structure's list, and are given only where an element's atoms differ by 0.05 e or more.", "A Bader charge is not an oxidation state: in a salt it's usually smaller, and in an alloy it also counts how the atoms share the space.", "Our own script averages the atoms' charges, and gives any maximum of the density on a bond between two like atoms of a non-metal or metalloid to those atoms.", "Electrons between the atoms, as in an electride, count as an atom's unless the density has a maximum there.", "The values leave out spin–orbit coupling."], "values": {"mean_charges_e": {"Sr": 1.41, "Mg": 1.55, "Pt": -1.25, "Ge": -0.16}, "charges_of_unlike_sites_e": {"Pt1": -1.31, "Pt2": -1.21, "Ge1": 0.36, "Ge2": 0.38, "Ge3": -0.68}, "mean_basin_volumes_Å3": {"Sr": 18.1, "Mg": 6.4, "Pt": 26.1, "Ge": 20.4}}, "structure": {"cell": {"a": 4.385, "c": 10.521}, "sites": [["Sr", "2g", 0, 0.5, 0.256], ["Mg", "1a", 0, 0, 0], ["Pt", "1b", 0.5, 0.5, 0], ["Pt", "2g", 0, 0.5, 0.6175], ["Ge", "1c", 0.5, 0.5, 0.5], ["Ge", "1d", 0, 0, 0.5], ["Ge", "2g", 0, 0.5, 0.8576]], "relaxed_in": "r²SCAN", "starting_structure": "a calculated one from the Alexandria database"}, "ground_state": {"method": "r²SCAN", "program": "our DFT code", "energy_above_hull_meV_per_atom": 43, "magnetic_order": "none"}, "run_times": {"this_property": ["Our DFT code, r²SCAN single point with Bader charges (10 atoms, 432 k-points): 38 s on 4 vCPUs (AMD EPYC)."]}}